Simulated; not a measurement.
{"material": "amorphous In₄₈Ga₃₆Sn₁₆ oxide", "nominal_atomic_percent": {"Ga": 13.95, "In": 18.6, "O": 61.24, "Sn": 6.2}, "how_its_cells_were_made": "The learned potential PET-MAD-S 1.6 cooled 6 melts of about 98 atoms (starting temperature 3100 to 3700 K) at 69 to 81 K/ps, with its pressure corrected to DFT's, to 45% of their starting temperature, and then to 300 K in a few ps. VASP, in r²SCAN+rVV10 without spin, then relaxed each glass's atoms and volume at 0 K. Springs kept the hot anions from pairing. So fast a quench leaves more disorder than a real glass has, and the composition may really crystallise or unmix.", "cells": 6, "density": {"method": "The volume that VASP's r²SCAN+rVV10 gave after the learned potential's quench.", "known_error": "It was 4% from the measured density (root mean square) in 45 oxide glasses and dense films.", "g_per_cm3": 6.3}, "thermal_conductivity": {"method": "Calculated by the harmonic theory of Allen and Feldman, in r²SCAN+rVV10 without spin, by our plane-wave PAW DFT code. That relaxed each cell's atoms again at its volume, to 0.003 eV/Å, and found its force constants by perturbation theory, at 500 eV and Γ. They were interpolated to 4×4×4 wavevectors, with the long-ranged forces of the Born charges. A mode's diffusivity sums its couplings to the others by the heat flux, and we gave that sum's delta function a Gaussian's standard deviation of 1 to 1.1 meV, which is four spacings of the lower half of the modes. The modes have Bose–Einstein statistics, and the structure is frozen at every temperature. Anharmonicity, the long free paths of sound waves, any electrons' heat and a film's interfaces are left out.", "known_error": "It usually reads low, and it failed its check on films. For about 55 bulk oxide glasses at room temperature, it gave a median 0.8 of the measured value, and 0.65 to 1.1 for eight in ten. About a quarter of those were measured as diffusivities, which we multiplied by our own heat capacities. For 19 oxide and nitride films the median was 0.8 too, but that range was 0.5 to 1.6, and it predicted the changes between one laboratory's films no better than assuming none. In–Zn and In–Ga–Zn oxides read 0.45 to 0.75, and no oxide of Hf or Zr could be checked. Other temperatures are nearly unchecked, and the cold values can be much lower still, as Si₃N₄'s was at 100 K.", "numerical_tests": "In tests on three to fourteen oxide cells each, other k-points, a higher cutoff or HSE06 moved the value at 300 K by under 2%. Twice the atoms moved Al₂O₃'s by 2%, and SiO₂'s by −1 ± 8%. VASP's force constants, with our own sum, agreed within 3% in two cells.", "cautions": ["Some of these results are doubtful; see the notes after them."], "at_300_k_w_per_m_k": 0.79, "its_standard_error_over_the_cells": 0.01, "by_cell_at_300_k_w_per_m_k": {"1": 0.789, "2": 0.789, "3": 0.794, "4": 0.779, "5": 0.749, "6": 0.84}, "thermal_diffusivity_at_300_k_mm2_per_s": 0.316, "by_temperature_w_per_m_k": {"100 K": 0.442, "150 K": 0.582, "200 K": 0.678, "250 K": 0.744, "300 K": 0.79, "400 K": 0.847, "500 K": 0.877, "600 K": 0.895}, "notes_on_the_results": {"cautions": ["In cell 5, some interpolated modes away from Γ are imaginary, and are left out."]}}, "minimum_thermal_conductivity": {"method": "Cahill and Pohl's formula, for comparison, with the speeds of sound from Voigt's averages of VASP's r²SCAN+rVV10 elastic constants. For those a learned potential proposed how the ions follow a strain.", "known_error": "For about 75 oxides and nitrides, the value at 300 K was a median 1.0 times the measured one, and 0.7 to 1.6 for eight in ten. Such cells' Young's moduli average about a fifth under the measured ones, so the speeds are probably a tenth low.", "longitudinal_and_transverse_speeds_km_per_s": [5.06, 2.56], "at_300_k_w_per_m_k": 0.93, "at_high_temperature_w_per_m_k": 1.0}, "thermodynamics": {"method": "Our harmonic sums over the same r²SCAN+rVV10 modes of our DFT code, at constant volume.", "known_error": "They weren't checked against measurements. They leave out anharmonicity, expansion, the glass transition and the configurational entropy.", "heat_capacity_j_per_g_k": {"100 K": 0.173, "150 K": 0.254, "200 K": 0.317, "250 K": 0.363, "300 K": 0.397, "400 K": 0.44, "500 K": 0.464, "600 K": 0.479}, "vibrational_entropy_at_300_k_j_per_k_and_mole_of_atoms": 20.9, "zero_point_energy_mev_per_atom": 65.5}, "vibrations": {"method": "Our sums over the same harmonic r²SCAN+rVV10 modes and Allen–Feldman diffusivities of our DFT code, with the cells pooled. A participation ratio is 1 where all atoms share a mode's energy equally.", "known_error": "They weren't checked against measurements. In four cells of various glasses, VASP's wavenumbers agreed within about 5 cm⁻¹ (root mean square). So small a cell describes the lowest band poorly, and overstates a localised mode's participation ratio.", "columns": ["per cent of the modes", "their mean diffusivity in mm²/s", "per cent of the conductivity at 300 K", "their mean participation ratio at Γ", "per cent of the infrared intensity at Γ, by the Born charges of every cell"], "by_wavenumber_per_cm": {"0 to 50": [1.7, 0.917, 6.6, 0.19, 0.2], "50 to 100": [8.4, 0.477, 16.3, 0.27, 1.2], "100 to 150": [11.1, 0.414, 18.4, 0.33, 2.2], "150 to 200": [9.7, 0.382, 14.4, 0.39, 4.1], "200 to 250": [8.8, 0.307, 10.2, 0.4, 6.4], "250 to 300": [8.2, 0.246, 7.2, 0.38, 7.3], "300 to 350": [6.6, 0.219, 4.9, 0.33, 8.9], "350 to 400": [5.9, 0.214, 4.0, 0.26, 10.0], "400 to 450": [5.6, 0.219, 3.6, 0.24, 11.5], "450 to 500": [5.9, 0.236, 3.8, 0.24, 14.2], "500 to 550": [5.9, 0.237, 3.5, 0.25, 10.6], "550 to 600": [5.7, 0.219, 2.8, 0.23, 7.4], "600 to 650": [5.3, 0.198, 2.1, 0.21, 6.4], "650 to 700": [4.8, 0.16, 1.4, 0.16, 4.5], "700 to 750": [3.6, 0.114, 0.7, 0.1, 3.0], "750 to 800": [2.1, 0.044, 0.1, 0.05, 1.5], "800 to 850": [0.6, 0.012, 0.0, 0.03, 0.4], "850 to 900": [0.1, 0.008, 0.0, 0.01, 0.1]}}, "dielectric_response": {"method": "Perturbation theory in r²SCAN+rVV10 by our DFT code, on a shifted 2×2×2 mesh, with the ions' part from the harmonic modes at Γ. One soft mode can dominate that part in a cell, so these are medians over every cell.", "known_error": "These weren't themselves checked against measurements. In 356 oxide cells both constants were a median 2% above those of a method in VASP, whose static constant erred by about 25% against measured oxides. That one was 1.6 to 1.8 times too high for five of nine films with much La or Zr, and only 0.4 to 0.6 of the four highest measured constants, those of Nb₂O₅, SrTa₂O₆, LaLuO₃ and a bismuth borate.", "electronic_dielectric_constant": 4.13, "static_dielectric_constant": 14.5, "mean_born_charges_e": {"Ga": 2.97, "In": 3.27, "O": -2.08, "Sn": 4.01}}, "run_times": ["r²SCAN+rVV10 relaxation, perturbation theory with a field and Allen–Feldman sums in our DFT code, 6 runs (98 to 101 atoms): 556 to 770 s each on 16 vCPUs (AMD EPYC, Intel Xeon)."]}